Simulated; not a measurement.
{"formula": "CoFe3Cr2(PO4)6", "space_group": "R3", "property": "relaxed structure and formation energy", "method": {"name": "r²SCAN+U (U = 2.3 eV on Co, 2.5 eV on Fe and 1 eV on Cr)", "program": "dft", "known_error": "On oxides and halides with a U in our tests, it missed measured formation enthalpies by 0.03 eV per atom and volumes by 1% on average. Its competing phases and elements may have used any of our builds. Put on one zero, their energies agreed within 0.13 meV per atom in nine of ten, but about one magnetic run in fifty ended in another state."}, "notes": ["A learned potential took the relaxation's first steps, and DFT finished it. No distortion of lower symmetry was looked for, except any that an order of spins or orbitals brings, so the crystal may be unstable against one.", "The hull is built from a list of measured and predicted phases of these elements, in the same method. Most of those were relaxed by a learned potential and then loosely by DFT, which in a few left the potential's cell as it was.", "The energies of the metals with a U, and of O₂, F₂ and Cl₂, each have a shift that is fitted to measured formation enthalpies.", "A label such as Fe1 counts that element's sites, in the structure's order.", "The formation energy is relative to Co's fitted energy, Fe's fitted energy, Cr's fitted energy, black P (measured enthalpies usually start from red P or else from white P, which lies higher) and O₂'s fitted energy.", "In our tests on oxides, the gap in r²SCAN with a U missed measured ones by 0.5 eV on average, and was about as often too wide as too narrow.", "r²SCAN+U can choose the wrong magnetic order, or give one to a crystal that really has none."], "caution": "Some of these results are doubtful; see the notes after them.", "values": {"formation_energy_eV_per_atom": -2.197, "energy_above_hull_meV_per_atom": 53, "band_gap_eV": 1.69, "gap_is_direct": true, "least_direct_gap_eV": 1.69, "density_g_per_cm3": 3.55, "volume_Å3_per_atom": 11.69, "magnetic_order": "ferrimagnetic", "kind_of_order_is_decided_in_this_method": false, "net_moment_μB_per_formula_unit": 1.0, "dimensions_of_bonding": 3, "is_polar": true, "nearest_neighbours_Å": {"P–O": 1.51, "Co–O": 1.89, "Fe–O": 1.9, "Cr–O": 2.03}, "neighbours": {"Co": "6 O (3 at 1.89 and 3 at 2.09 Å) [CoO₆ octahedron, uneven bonds, angles 75 to 104°]", "Fe1, Fe2 and Fe3": "6 O at 1.90 to 2.11 Å [FeO₆ octahedron, uneven bonds, angles 74 to 103°]", "Cr1 and Cr2": "6 O at 2.03 to 2.06 Å [CrO₆ octahedron, angles 76 to 104°]", "P1 and P2": "4 O at 1.51 to 1.56 Å", "O1, O3 and O7": "1 P at 1.56 Å, 1 Cr at 2.04 to 2.06 Å and 1 Fe at 2.10 to 2.11 Å", "O2, O4 and O5": "1 P at 1.51 Å and 1 Fe at 1.90 Å (P–O–Fe 149 to 150°)", "O6": "1 P at 1.52 Å and 1 Co at 1.89 Å (P–O–Co 148°)", "O8": "1 P at 1.56 Å, 1 Cr at 2.03 Å and 1 Co at 2.09 Å"}, "shortest_distances_of_other_pairs_Å": {"Co–Cr": 2.9, "Fe–Cr": 2.92}, "lowest_mixture_of_other_formulas": [{"formula": "Co3Fe4(PO4)6", "space_group": "P-1", "share_of_atoms": 0.343, "formation_energy_eV_per_atom": -2.156, "structure_is_from": "the Materials Project"}, {"formula": "CrPO4", "space_group": "Imma", "share_of_atoms": 0.333, "formation_energy_eV_per_atom": -2.47, "structure_is_from": "the Materials Project"}, {"formula": "FePO4", "space_group": "P-1", "share_of_atoms": 0.167, "formation_energy_eV_per_atom": -2.197, "structure_is_from": "the Materials Project"}, {"formula": "Fe4(P2O7)3", "space_group": "P2_1/c", "share_of_atoms": 0.143, "formation_energy_eV_per_atom": -2.243, "structure_is_from": "the Materials Project"}, {"formula": "O2", "share_of_atoms": 0.014}], "energy_above_that_mixture_meV_per_atom": 53}, "structure": {"cell": {"a": 8.548, "c": 19.955}, "sites": [["Co", "3a", 0, 0, 0.0069], ["Fe", "3a", 0, 0, 0.2133], ["Fe", "3a", 0, 0, 0.5068], ["Fe", "3a", 0, 0, 0.7141], ["Cr", "3a", 0, 0, 0.3598], ["Cr", "3a", 0, 0, 0.8615], ["P", "9b", 0.0001, 0.2992, 0.1096], ["P", "9b", 0.0001, 0.7, 0.6106], ["O", "9b", 0.0078, 0.8331, 0.2888], ["O", "9b", 0.0114, 0.8051, 0.673], ["O", "9b", 0.01, 0.1766, 0.7892], ["O", "9b", 0.0156, 0.2069, 0.1716], ["O", "9b", 0.1388, 0.6781, 0.2149], ["O", "9b", 0.1389, 0.4598, 0.7133], ["O", "9b", 0.1659, 0.4913, 0.0975], ["O", "9b", 0.1663, 0.6745, 0.599]], "relaxed_in": "r²SCAN+U (U = 2.3 eV on Co, 2.5 eV on Fe and 1 eV on Cr)", "before_relaxation": {"source": "a calculated one from the Materials Project", "space_group": "R3", "cell": {"a": 8.574, "c": 20.22}, "sites": [["Co", "3a", 0, 0, 0], ["Fe", "3a", 0, 0, 0.2133], ["Fe", "3a", 0, 0, 0.5063], ["Fe", "3a", 0, 0, 0.7146], ["Cr", "3a", 0, 0, 0.3603], ["Cr", "3a", 0, 0, 0.8596], ["P", "9b", 0.0017, 0.2934, 0.1079], ["P", "9b", 0.002, 0.7014, 0.6114], ["O", "9b", 0.0062, 0.8309, 0.2882], ["O", "9b", 0.0127, 0.806, 0.673], ["O", "9b", 0.0153, 0.1814, 0.787], ["O", "9b", 0.0152, 0.206, 0.1713], ["O", "9b", 0.133, 0.671, 0.2152], ["O", "9b", 0.1391, 0.4701, 0.712], ["O", "9b", 0.1668, 0.4896, 0.0981], ["O", "9b", 0.1722, 0.6781, 0.6004]]}}, "notes_on_the_results": {"notes": ["Through its 6 O, Co shares a face with 1 Cr, and corners with 6 P. Through its 6 O, each Fe shares a face with 1 Cr, and corners with 6 P. Through its 6 O, Cr1 shares faces with 2 Fe, and corners with 6 P. Through its 6 O, Cr2 shares faces with 1 Co and 1 Fe, and corners with 6 P. Through its 4 O, each P shares corners with 1 Co, 3 Fe and 2 Cr.", "The FePO₄ in the mixture lies 17 meV per atom below a measured form, which is in space group P3_121 (COD 1518115).", "No other structure of this formula was found to lie lower.", "Occupations of the d shells' natural orbitals, out of 1 for each spin, with U = 2.3 eV on Co and 1 eV on Cr and 2.5 eV on Fe: Co, majority 1.00 × 3, 0.99 × 2 and minority 1.00, 0.27 × 2, 0.16 × 2; Fe1, majority 1.00, 0.99 × 4 and minority 0.21 × 2, 0.11 × 2, 0.08; Fe2, majority 1.00, 0.99 × 4 and minority 0.21 × 2, 0.11 × 2, 0.08; Fe3, majority 1.00, 0.99 × 4 and minority 0.22 × 2, 0.11 × 2, 0.08. Other sites are left out.", "The electrons with a U may settle in several states, and this is the lowest that a search found in this cell.", "The band gap is direct, at the zone-boundary point k = (0, 0, 1.5). Both edges of the gap belong to the majority spin. Here k is in the reciprocal axes of the conventional cell."]}, "run_times": {"relaxation_and_ground_state": ["The learned potential PET-OMat, first guess at the structure, which DFT may not use (36 atoms): 15 s on 4 vCPUs (AMD EPYC).", "r²SCAN+U single point, 56 runs (spin-polarised): from 7 s (36 atoms, 3×3×3 k-mesh, light settings) to 4.2 min (72 atoms, 64 k-points) on 16 vCPUs (AMD EPYC), summing to 23 min.", "r²SCAN+U single point, 2 runs (36 atoms, 16 k-points, spin-polarised, light settings): 21 to 22 s each on 4 vCPUs (AMD EPYC).", "r²SCAN+U search for the lowest filling of the orbitals, 2 runs (36 atoms, 9 k-points, spin-polarised, light settings): 37 s to 6.9 min each on 4 vCPUs (AMD EPYC).", "r²SCAN+U relaxation, 2 runs (spin-polarised): 33 s (36 atoms, 3×3×3 k-mesh, 6 steps) and 11 min (72 atoms, 64 k-points, 7 steps) on 16 vCPUs (AMD EPYC).", "r²SCAN+U single point (36 atoms, 3×3×3 k-mesh, light settings): 57 s on 4 vCPUs (AMD EPYC).", "r²SCAN+U single point with band energies, 2 runs (36 atoms, 128 k-points, spin-polarised): 39 s (bands at 43 k-points) and 76 s (bands at 27 k-points) on 16 vCPUs (AMD EPYC).", "Together these used 10 vCPU-hours."]}}